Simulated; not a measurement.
{"formula": "TlBa2(OH)7", "space_group": "C2/c", "property": "phonon spectrum", "method": {"name": "harmonic phonons by finite displacements in r²SCAN", "program": "The DFT code for the forces and phonopy 4.13 for the interpolation, with our own scripts for the force constants and sums", "known_error": "In our tests of r²SCAN on insulators without moments, the highest optical frequency at Γ, without any longitudinal shift, was typically 1.3% from the measured one (91 crystals) and the entropy at 298 K 1.2% (62), with nine in ten within about 6 and 4%, but one soft polar mode was 30% too low."}, "notes": ["The force constants are from frozen waves at 6 distinct wavevectors, on a superlattice that is at least 13 Å across.", "The LO–TO splitting is from Born charges and ε∞ found by perturbation theory with r²SCAN.", "The optical frequencies at Γ are without the shift of the longitudinal modes.", "The sums over the modes are given whether or not the crystal survives to each temperature, and leave out anharmonicity and thermal expansion.", "An instability between the calculated wavevectors could be missed, as could a weak one to a uniform strain.", "The Debye temperature is that of a Debye spectrum with the same mean frequency, and can lie far from the usual one, which rests on the sound waves.", "The dispersion's lines are in the reciprocal axes of the conventional cell, and run from Γ up to the wave that doubles the primitive cell. A point with * is interpolated, which is least sure for the lowest branches, and can make a real mode imaginary. At ζ = 0 the longitudinal modes have their shift for that direction. Only the lowest and the highest modes are listed, and … stands for the rest.", "Wavevectors q are in the reciprocal axes of the conventional cell.", "The vibrations are calculated without spin–orbit coupling, which can shift them with such heavy atoms.", "The remaining notes are on the crystal's structure and ground state.", "The gap in r²SCAN is typically 20 to 30% too narrow, by our tests."], "caution": "Some of these results are doubtful; see the notes after them.", "structure": {"cell": {"a": 11.915, "b": 6.512, "c": 10.591, "beta": 98.65}, "sites": [["Tl", "4c", 0.25, 0.25, 0], ["Ba", "8f", 0.1197, 0.1885, 0.6327], ["O", "4e", 0, 0.5099, 0.25], ["O", "8f", 0.0972, 0.051, 0.8986], ["O", "8f", 0.1678, 0.4539, 0.4575], ["O", "8f", 0.1894, 0.2081, 0.196], ["H", "4e", 0, 0.362, 0.25], ["H", "8f", 0.1073, 0.4834, 0.3855], ["H", "8f", 0.1322, 0.0603, 0.3577], ["H", "8f", 0.1385, 0.3222, 0.2023]], "relaxed_in": "r²SCAN", "starting_structure": "a calculated one from the Materials Project"}, "values": {"has_imaginary_modes": null, "highest_frequency_cm-1": 3779, "optical_frequencies_at_gamma_cm-1": [28, 54, 60, 63, 76, 77, 84, 87, 87, 89, 90, 97, 98, 101, 113, 121, 133, 144, 147, 153, 153, 154, 171, 172, 179, 181, 185, 187, 196, 201, 203, 214, 216, 220, 230, 234, 234, 243, 257, 260, 263, 271, 278, 280, 289, 295, 298, 298, 304, 305, 312, 325, 345, 348, 366, 437, 438, 445, 446, 516, 517, 567, 575, 664, 674, 709, 714, 721, 743, 755, 760, 781, 783, 808, 819, 826, 842, 873, 883, 925, 929, 1093, 1096, 1151, 1154, 3272, 3284, 3344, 3352, 3647, 3649, 3649, 3651, 3690, 3691, 3701, 3701, 3778, 3778], "highest_longitudinal_frequency_at_gamma_cm-1": 3779, "frequencies_at_zone_boundary_cm-1": {"q = (1, 0, 0)": [22, 40, 42, 55, 59, 63, 69, 69, 71, 72, 78, 80, 84, 89, 100, 104, 110, 111, 126, 133, 142, 147, 147, 158, 160, 162, 172, 187, 188, 191, 192, 193, 195, 210, 212, 219, 224, 228, 230, 246, 247, 251, 256, 265, 270, 275, 283, 288, 298, 300, 305, 310, 322, 329, 338, 345, 345, 353, 432, 435, 451, 452, 523, 549, 577, 585, 660, 673, 711, 725, 728, 728, 766, 768, 768, 768, 814, 821, 828, 829, 858, 861, 942, 947, 1097, 1098, 1149, 1150, 3272, 3291, 3347, 3356, 3647, 3649, 3650, 3651, 3690, 3693, 3703, 3703, 3777, 3778], "q = (0, 0, 1/2)": [22, 22, 34, 34, 54, 54, 70, 70, 74, 74, 85, 85, 90, 90, 98, 98, 110, 110, 129, 129, 143, 143, 155, 155, 166, 166, 182, 182, 184, 184, 195, 195, 210, 210, 224, 224, 228, 228, 233, 233, 251, 251, 267, 267, 277, 277, 286, 286, 297, 297, 301, 301, 315, 315, 338, 338, 369, 369, 438, 438, 445, 445, 517, 517, 572, 572, 671, 671, 711, 711, 748, 748, 765, 765, 783, 783, 812, 812, 837, 837, 878, 878, 927, 927, 1095, 1095, 1153, 1153, 3290, 3290, 3348, 3348, 3648, 3648, 3652, 3652, 3691, 3691, 3701, 3701, 3778, 3778], "q = (1/2, 1/2, 1/2)": [26, 41, 51, 56, 58, 60, 64, 66, 67, 78, 79, 84, 94, 95, 101, 102, 102, 111, 118, 130, 140, 144, 150, 158, 164, 168, 172, 176, 186, 187, 189, 196, 198, 205, 209, 219, 226, 227, 236, 249, 251, 253, 256, 270, 273, 277, 283, 285, 296, 304, 307, 312, 313, 321, 337, 338, 346, 353, 437, 445, 451, 457, 522, 523, 575, 580, 668, 671, 710, 716, 729, 732, 754, 755, 778, 782, 809, 813, 825, 830, 865, 868, 934, 936, 1099, 1105, 1154, 1159, 3276, 3278, 3348, 3349, 3649, 3649, 3650, 3652, 3690, 3692, 3702, 3703, 3778, 3778], "q = (1, 0, 1/2)": [37, 37, 47, 47, 57, 57, 68, 68, 75, 75, 81, 81, 90, 90, 99, 99, 109, 109, 130, 130, 140, 140, 152, 152, 166, 166, 182, 182, 187, 187, 195, 195, 200, 200, 218, 218, 224, 224, 235, 235, 251, 251, 258, 258, 276, 276, 287, 287, 302, 302, 306, 306, 319, 319, 336, 336, 360, 360, 432, 432, 452, 452, 534, 534, 581, 581, 666, 666, 719, 719, 729, 729, 765, 765, 770, 770, 814, 814, 833, 833, 859, 859, 945, 945, 1098, 1098, 1149, 1149, 3278, 3278, 3353, 3353, 3648, 3648, 3651, 3651, 3691, 3691, 3703, 3703, 3778, 3778], "q = (1/2, 1/2, 0)": [39, 44, 47, 55, 58, 60, 62, 66, 68, 76, 80, 81, 90, 98, 100, 103, 108, 108, 123, 124, 144, 148, 150, 151, 168, 170, 171, 176, 176, 186, 191, 196, 198, 205, 214, 216, 218, 227, 234, 254, 254, 257, 262, 268, 272, 280, 280, 291, 295, 302, 308, 310, 316, 319, 325, 338, 351, 352, 437, 442, 456, 456, 518, 527, 574, 581, 665, 672, 708, 719, 727, 730, 754, 755, 778, 783, 811, 815, 817, 833, 865, 869, 933, 938, 1100, 1103, 1156, 1158, 3276, 3278, 3345, 3352, 3648, 3649, 3651, 3652, 3690, 3691, 3702, 3704, 3778, 3778]}, "dispersion_cm-1": {"(ζ, 0, 0)": {"ζ = 0": [0, 0, 0, 28, 54, 60, 63, 76, 77, 84, 87, 87, 89, 90, 97, 98, 105, 113, "…", 3695, 3701, 3701, 3778, 3778], "ζ = 1/2*": [22, 28, 38, 49, 51, 58, 62, 71, 75, 76, 81, 83, 86, 93, 98, "…", 3691, 3694, 3702, 3702, 3778, 3778], "ζ = 1": [22, 40, 42, 55, 59, 63, 69, 69, 71, 72, 78, 80, 85, 89, 100, "…", 3693, 3703, 3703, 3777, 3778]}, "(0, ζ, 0)": {"ζ = 0": [0, 0, 0, 28, 54, 60, 63, 76, 77, 84, 87, 87, 89, 90, 98, 98, 101, "…", 3691, 3701, 3703, 3778, 3779], "ζ = 1/2*": [23, 48, 49, 56, 56, 63, 66, 69, 74, 76, 80, 80, 81, 99, 101, "…", 3692, 3702, 3704, 3778, 3778], "ζ = 1": [22, 40, 42, 55, 59, 63, 69, 69, 71, 72, 78, 80, 85, 89, 100, "…", 3693, 3703, 3703, 3777, 3778]}, "(0, 0, ζ)": {"ζ = 0": [0, 0, 0, 31, 54, 60, 63, 76, 77, 84, 87, 87, 89, 90, 97, 98, 105, "…", 3691, 3701, 3701, 3778, 3778], "ζ = 1/4*": [12, 18, 29, 30, 46, 62, 66, 74, 78, 80, 81, 88, 90, 91, 97, "…", 3691, 3701, 3701, 3778, 3778], "ζ = 1/2": [22, 22, 34, 34, 54, 54, 70, 70, 74, 74, 85, 85, 90, 90, 97, 97, 110, 110, 129, 129, 143, 143, 155, 155, 166, 166, 182, 182, 184, 184, "…", 3648, 3648, 3652, 3652, 3691, 3691, 3701, 3701, 3778, 3778]}}, "density_of_states": {"bin_width_cm-1": 200, "percent_of_modes": [32, 25, 8, 10, 8, 4, 0, 0, 0, 0, 0, 0, 0, 0, 0, 0, 4, 0, 10]}, "mean_frequency_cm-1": 820, "mean_frequency_by_element_cm-1": {"Tl": 101, "Ba": 94, "O": 325, "H": 1625}, "debye_temperature_of_the_mean_frequency_K": 1573, "widest_gap_cm-1": 2113, "branch_groups": [{"branches": 58, "range_cm-1": [0, 372], "kinetic_energy_percent": {"O": 63, "Ba": 21, "Tl": 10}}, {"branches": 4, "range_cm-1": [432, 475], "kinetic_energy_percent": {"O": 89}}, {"branches": 2, "range_cm-1": [515, 556], "kinetic_energy_percent": {"H": 92}}, {"branches": 2, "range_cm-1": [567, 585], "kinetic_energy_percent": {"H": 94}}, {"branches": 2, "range_cm-1": [660, 674], "kinetic_energy_percent": {"H": 94}}, {"branches": 8, "range_cm-1": [708, 787], "kinetic_energy_percent": {"H": 95}}, {"branches": 4, "range_cm-1": [808, 842], "kinetic_energy_percent": {"H": 95}}, {"branches": 2, "range_cm-1": [858, 883], "kinetic_energy_percent": {"H": 96}}, {"branches": 2, "range_cm-1": [925, 947], "kinetic_energy_percent": {"H": 97}}, {"branches": 2, "range_cm-1": [1093, 1105], "kinetic_energy_percent": {"H": 95}}, {"branches": 2, "range_cm-1": [1149, 1159], "kinetic_energy_percent": {"H": 97}}, {"branches": 2, "range_cm-1": [3272, 3315], "kinetic_energy_percent": {"H": 94}}, {"branches": 2, "range_cm-1": [3344, 3356], "kinetic_energy_percent": {"H": 94}}, {"branches": 4, "range_cm-1": [3647, 3653], "kinetic_energy_percent": {"H": 94}}, {"branches": 4, "range_cm-1": [3690, 3704], "kinetic_energy_percent": {"H": 94}}, {"branches": 2, "range_cm-1": [3777, 3779], "kinetic_energy_percent": {"H": 94}}], "zero_point_energy_meV_per_atom": 152.5, "vibrational_free_energy_meV_per_atom": {"50 K": 152, "100 K": 150, "200 K": 139, "298 K": 121, "600 K": 38, "1000 K": -120}, "vibrational_entropy_J_per_K_mol_atoms": {"50 K": 2.5, "100 K": 6.6, "200 K": 14.1, "298 K": 20.0, "600 K": 32.5, "1000 K": 42.9}, "isochoric_heat_capacity_J_per_K_mol_atoms": {"50 K": 4.0, "100 K": 8.3, "200 K": 13.2, "298 K": 16.0, "600 K": 19.5, "1000 K": 21.2}, "isochoric_specific_heat_at_298_K_J_per_g_K": 0.453, "mean_on_site_force_constant_N_per_m": {"Tl": 239, "Ba": 99, "O": 320, "H": 264}, "rms_displacement_along_one_axis_at_298_K_Å": null, "rms_displacement_along_one_axis_at_0_K_Å": null, "rms_displacement_by_axis_at_298_K_Å": null}, "ground_state": {"method": "r²SCAN", "program": "dft", "energy_above_hull_meV_per_atom": 0, "magnetic_order": "none"}, "notes_on_the_results": {"notes": ["The zone's boundary is listed only where a wave doubles the cell. The softest mode there has 55% of its kinetic energy on Tl, 23% on Ba and 19% on O. H moves furthest.", "A mode at Γ or on the zone's boundary is too soft, beside the calculation's noise, to be sure of its frequency or that it's real, so the displacements are unsettled and may be far off, and the sums at 50 to 200 K are less sure than the rest."]}, "run_times": {"this_property": ["r²SCAN single point, 245 runs: from 12 s (34 atoms, 4×4×4 k-mesh) to 33 s (68 atoms, 32 k-points) on 16 vCPUs, summing to 91 min.", "r²SCAN DFPT permittivity and Born charges with their ground state (34 atoms, 24 k-points, further k-points of its own for the field's response): 29 s on 16 vCPUs (AMD EPYC).", "phonopy, phonon spectrum and thermal properties from given force constants (34 atoms): 55 s on 4 vCPUs (Intel Xeon).", "phonopy, phonon density of states from given force constants (34 atoms): 22 s on 4 vCPUs (Intel Xeon).", "phonopy, phonon dispersion from given force constants (34 atoms): 2 s on 4 vCPUs (Intel Xeon).", "Together these used 24 vCPU-hours."]}}